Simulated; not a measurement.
{"formula": "C10H9N3O2S2", "space_group": "P-1", "property": "effective masses", "method": {"name": "r²SCAN+rVV10 without spin–orbit coupling or phonons, as the bare bands' conductivity masses, averaged over each edge's carriers at 300 K", "program": "The DFT code and BoltzTraP2 26.3.1"}, "notes": ["A carrier's mass is the harmonic mean over directions.", "The distance to the next band is the least at one k-point, among the states within 0.1 eV of the edge.", "Values are capped at 50 mₑ. A heavier mass is only rough, and the interpolation's noise can make it far too light.", "Coordinates of k are in the reciprocal axes of the conventional cell."], "caution": "The crystal's structure or ground state is in some doubt; see the notes after the results.", "structure": {"cell": {"a": 6.07, "b": 7.927, "c": 11.885, "alpha": 82.62, "beta": 76.42, "gamma": 89.75}, "sites": [["C", "2i", 0.0108, 0.3252, 0.1551], ["C", "2i", 0.1458, 0.2608, 0.6827], ["C", "2i", 0.2363, 0.8592, 0.5624], ["C", "2i", 0.24, 0.7036, 0.9779], ["C", "2i", 0.2626, 0.9913, 0.627], ["C", "2i", 0.2842, 0.1791, 0.2321], ["C", "2i", 0.3663, 0.7164, 0.5644], ["C", "2i", 0.4222, 0.9788, 0.6931], ["C", "2i", 0.4432, 0.167, 0.3034], ["C", "2i", 0.4724, 0.2996, 0.3686], ["H", "2i", 0.0239, 0.3546, 0.6639], ["H", "2i", 0.1056, 0.2178, 0.7767], ["H", "2i", 0.1104, 0.871, 0.5107], ["H", "2i", 0.2691, 0.0712, 0.185], ["H", "2i", 0.2499, 0.43, 0.3124], ["H", "2i", 0.3169, 0.3176, 0.6554], ["H", "2i", 0.3436, 0.615, 0.5148], ["H", "2i", 0.3868, 0.4787, 0.9225], ["H", "2i", 0.4486, 0.0783, 0.7435], ["O", "2i", 0.1224, 0.1243, 0.6188], ["O", "2i", 0.3516, 0.4413, 0.3664], ["N", "2i", 0.1327, 0.5517, 0.8431], ["N", "2i", 0.161, 0.3136, 0.2233], ["N", "2i", 0.267, 0.5706, 0.9163], ["S", "2i", 0.0143, 0.8184, 0.9439], ["S", "2i", 0.3931, 0.75, 0.0699]], "relaxed_in": "r²SCAN+rVV10", "starting_structure": "a measured one from the Crystallography Open Database"}, "values": {"electron_mass_mₑ": 4.1, "electron_masses_by_direction_mₑ": {"at 10° from a": 1.7, "at 16° from the normal to the ab plane": 7.9, "at 12° from b": "over 50"}, "electron_density_of_states_mass_mₑ": 5.8, "effective_density_of_conduction_states_at_300_K_per_cm3": 3.5e+20, "conduction_bottom_at": "zone-boundary point k = (0, 0.5, 0)", "distance_to_the_next_conduction_band_eV": 0.07, "hole_mass_mₑ": 4.0, "hole_masses_by_direction_mₑ": {"at 10° from [1−11]": 1.9, "at 32° from the normal to the bc plane": 5.8, "at 22° from [011]": 21}, "hole_density_of_states_mass_mₑ": 5.5, "effective_density_of_valence_states_at_300_K_per_cm3": 3.2e+20, "valence_top_at": "zone-boundary point k = (0, 0, 0.5)", "distance_to_the_next_valence_band_eV": 0.02}, "ground_state": {"method": "r²SCAN+rVV10", "program": "dft", "energy_above_hull_meV_per_atom": 275, "magnetic_order": "none"}, "notes_on_the_results": {"notes": ["The conduction band comes within 0.02 eV of its bottom at the zone-boundary point k = (0, 0, 0.5) too.", "Electrons, whose edge lies at the zone-boundary point k = (0, 0.5, 0): 1.68 mₑ at 10° from a, 7.91 at 16° from the normal to the ab plane and 51 at 12° from b, with a harmonic mean of 4.06. Their band comes within 0.02 eV of that edge at the zone-boundary point k = (0, 0, 0.5), where the gap counts as direct. Their density-of-states mass, with all bands and valleys, is 5.77 mₑ. At the edge's own wavevector, the next band lies 0.21 eV higher. Among the states within 0.1 eV of the edge, that vertical distance falls to about 0.07 eV.", "The remaining notes are on the crystal's structure and ground state.", "Its volume ends 6% smaller than in the measured structure from which it began. The calculation leaves out thermal and zero-point expansion.", "In our tests on crystals of molecules, so narrow a gap in r²SCAN+rVV10 was typically 25 to 40% narrower than HSE06's, which may itself be too narrow."], "on_the_method": {"known_error": "We have no test on crystals of molecules or on bands as narrow as its electrons' and holes', whose masses depend strongly on the functional, and whose real carriers often hop as small polarons."}}, "run_times": {"this_property": ["r²SCAN+rVV10 single point with band energies, 7 runs (52 atoms, 20 k-points): from 8 s (bands at 2 k-points) to 48 s (bands at 320 k-points) on 16 vCPUs, summing to 3.3 min.", "BoltzTraP2, band interpolation and Boltzmann transport (52 atoms, 5 bands, 581 irreducible k-points): 29 s on 4 vCPUs (AMD EPYC).", "Together these used 55 vCPU-minutes."]}}